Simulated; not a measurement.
{"formula": "Sr3Co2O4Cl2", "space_group": "I4/mmm", "property": "magnetic ground state among collinear orders", "method": {"name": "r²SCAN+U (U = 2.3 eV on Co)", "program": "dft", "known_error": "On oxides and halides with a U in our tests, it told rightly whether a magnet has a net moment or is an antiferromagnet in 158 of 184, missed measured ordered moments by 0.3 μB on average, and gave an order to 10 of 11 that really have none. Its competing phases and elements may have used one too. Put on one zero, their energies agreed within 0.13 meV per atom in nine of ten, but about one magnetic run in fifty ended in another state."}, "notes": ["The moments are spins alone, and a site's is that within a sphere whose radius is about 0.4 of its atom's shortest bond.", "In our tests on oxides, the gap in r²SCAN with a U missed measured ones by 0.5 eV on average, and was about as often too wide as too narrow."], "caution": "Some of these results are doubtful; see the notes after them.", "values": {"magnetic_order": "antiferromagnetic", "kind_of_order_is_decided_in_this_method": true, "net_moment_μB_per_formula_unit": 0.0, "site_moments_μB": {"Co": [2.47, -2.47]}, "list_of_orders": [{"order": "the ground state's order (spins opposed in none of the Co–Co pairs at 3.36 Å, all at 4.03 Å and half at 8.28 Å)", "energy_meV_per_magnetic_atom": -101}, {"order": "spins opposed in all of the Co–Co pairs at 3.36 Å, all at 4.03 Å and half at 8.28 Å", "energy_meV_per_magnetic_atom": -97}, {"order": "spins opposed in none of the Co–Co pairs at 3.36 Å, half at 4.03 Å and half at 8.28 Å", "energy_meV_per_magnetic_atom": -59}, {"order": "spins opposed in all of the Co–Co pairs at 3.36 Å, half at 4.03 Å and half at 8.28 Å", "energy_meV_per_magnetic_atom": -55}, {"order": "parallel spins", "energy_meV_per_magnetic_atom": 0}]}, "structure": {"cell": {"a": 4.013, "c": 22.365}, "sites": [["Sr", "2a", 0, 0, 0], ["Sr", "4e", 0, 0, 0.1505], ["Co", "4e", 0, 0, 0.4249], ["O", "8g", 0, 0.5, 0.0768], ["Cl", "4e", 0, 0, 0.2973]], "relaxed_in": "r²SCAN+U (U = 2.3 eV on Co)", "starting_structure": "a calculated one from the Materials Project"}, "ground_state": {"method": "r²SCAN+U", "program": "dft", "energy_above_hull_meV_per_atom": 26}, "notes_on_the_results": {"notes": ["By their coarse meshes of k-points, the list's energies can be several meV off.", "Spins are parallel out to 3.36 Å, and opposed in all of the Co–Co pairs at 4.01 Å and in all at 5.23 Å. The spins form alternating (110) layers, 2.8 Å apart. The pairs that O bridges at over 140° are Co–O–Co at 4.01 Å (178°), all opposed.", "This is the lowest state found from nine collinear starts. The list's distances and energies, per Co, are from rougher runs with fewer k-points, on the structure relaxed from parallel spins. With the two compared states relaxed and with the full k-points, this state lies 103 meV per Co below parallel spins. The list leaves out further states, from 0.0 up.", "The electrons with a U may settle in several states, and this is the lowest that a search found in this cell. The orbitals with a U have less symmetry than the starting structure, and the atoms were free to follow. A run that starts from free atoms' orbitals, with high parallel spins, ends instead in another insulating state. That lies 19 meV per atom above the lowest state that a search of the orbitals finds, with both on a starting guess that a learned potential had relaxed and DFT hadn't."]}}